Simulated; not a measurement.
{"formula": "MgSeO4", "space_group": "Pnma", "property": "band gap under pressure", "method": {"name": "r²SCAN, from cells of slightly less and more volume with the shape and atoms relaxed, at 0 K", "program": "dft", "known_error": "In our tests of r²SCAN on nine mostly stiff crystals without moments, the gap's dE/d ln V was on average 1.0 eV from the measured one and its dE/dP 7 meV per GPa, though a soft crystal's error per GPa can be many times that."}, "notes": ["The remaining notes are on the crystal's structure and ground state.", "The gap in r²SCAN is typically 20 to 30% too narrow, by our tests."], "values": {"gap_slope_with_pressure_meV_per_GPa": 36.8, "gap_slope_with_log_volume_eV": -2.29, "least_direct_gap_slope_with_log_volume_eV": -3.31, "hydrostatic_bulk_modulus_GPa": 62.1}, "structure": {"cell": {"a": 9.035, "b": 6.712, "c": 4.918}, "sites": [["Mg", "4a", 0, 0, 0], ["Se", "4c", 0.1808, 0.25, 0.4756], ["O", "4c", 0.1219, 0.25, 0.7941], ["O", "4c", 0.3644, 0.25, 0.4444], ["O", "8d", 0.1247, 0.0467, 0.3281]], "relaxed_in": "r²SCAN", "starting_structure": "a calculated one from the Materials Project"}, "ground_state": {"method": "r²SCAN", "program": "dft", "energy_above_hull_meV_per_atom": 0, "band_gap_eV": 4.31, "magnetic_order": "none"}, "notes_on_the_results": {"notes": ["With 2% less and more volume (steps of 0.02 in ln V), and the shape and atoms relaxed, the pressure changes by +1.29 and −1.19 GPa, which is a bulk modulus of 62.1 GPa. Each 1% of volume changes a by 0.12%, b by 0.49% and c by 0.39%.", "The r²SCAN gap changes by +44 meV when squeezed and by −47 meV when stretched, so dE/d ln V is −2.29 eV and dE/dP is 36.8 meV per GPa.", "The least direct gap changes by +65 meV when squeezed and by −67 meV when stretched, so its dE/d ln V is −3.31 eV and its dE/dP is 53.3 meV per GPa."]}, "run_times": {"this_property": ["r²SCAN relaxation in a fixed cell, 6 runs (24 atoms, 120 k-points): from 11 s (1 step) to 25 s (5 steps) on 16 vCPUs (AMD EPYC), summing to 1.8 min.", "r²SCAN single point with band energies, 3 runs (24 atoms, 36 k-points): from 11 s (bands at 48 k-points) to 16 s (bands at 45 k-points) on 16 vCPUs (AMD EPYC), summing to 40 s.", "Together these used 39 vCPU-minutes."]}}